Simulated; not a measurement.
{"formula": "Ti3Mn2Pt", "space_group": "P4/mmm", "property": "electron–phonon coupling and superconductivity", "method": {"name": "Harmonic phonons and their coupling to the electrons by linear response in r²SCAN, without spin–orbit coupling, and then the isotropic Eliashberg equations, with an assumed μ* of 0.13, the conventional value (arXiv:cond-mat/9604124), which we take at the phonons' root mean square energy", "program": "dft", "known_error": "In our tests on 39 superconductors it gave 0.3 to 5.5 times the measured transition temperature, and typically 1.3 times, on 20 its λ was typically 1.5 times the value inferred from experiment, and a few metals that hardly superconduct, or don't, got transitions of up to 12 K."}, "notes": ["The mesh of phonons stands for a supercell 12 Å wide. The electrons' smearing of 0.4 eV, with which the phonons were calculated, can hide a weak charge-density wave. For the sums over the Fermi surface, the phonons and their coupling were interpolated onto a much denser mesh.", "Spin–orbit coupling is left out, which may matter with Pt.", "A transition temperature of zero means that none was found down to 0.1 K."], "caution": "Some of these results are doubtful; see the notes after them.", "structure": {"cell": {"a": 3.022, "c": 9.089}, "sites": [["Ti", "1a", 0, 0, 0], ["Ti", "2g", 0, 0, 0.3136], ["Mn", "2h", 0.5, 0.5, 0.1673], ["Pt", "1d", 0.5, 0.5, 0.5]], "relaxed_in": "r²SCAN", "starting_structure": "a calculated one from the Open Quantum Materials Database"}, "values": {"electron_phonon_coupling_lambda": 0.11, "lambda_by_the_element_that_moves": {"Ti": 0.04, "Mn": 0.03, "Pt": 0.04}, "three_lowest_branches_share_of_lambda_percent": 41, "most_strongly_coupled_share_of_the_zone_that_gives_half_of_lambda_percent": 24, "superconducting_temperature_K": 0.0, "superconducting_temperature_at_other_mu_star_K": {"0.10": 0, "0.16": 0}, "superconducting_temperature_anisotropic_K": 0.0, "sommerfeld_coefficient_with_phonon_enhancement_mJ_per_K2_per_mol_of_formula_units": 3.2, "states_of_both_spins_at_fermi_level_per_eV_per_atom": 0.2, "plasma_energy_eV": 3.3, "root_mean_square_fermi_speed_1e6_m_per_s": 0.54, "coupling_weighted_logarithmic_mean_phonon_energy_meV": 18, "coupling_weighted_root_mean_square_phonon_energy_meV": 24, "lambda_times_mean_square_phonon_energy_meV2": 61, "phonon_energy_below_which_half_of_lambda_lies_meV": 21, "highest_phonon_energy_meV": 47}, "ground_state": {"method": "r²SCAN", "program": "dft", "energy_above_hull_meV_per_atom": 15, "magnetic_order": "none"}, "notes_on_the_results": {"notes": ["The density of states is averaged over much less than 0.1 eV, and a mean over that range differs from it.", "With an eighth of the points on the mesh for the Fermi surface, λ comes out 2% higher. The full mesh's density of states is within 3% of the converged one. The phonons' own mesh wasn't refined. At q = (0, 0, 0.5), q = (0.5, 0, 0.5) and q = (0.5, 0.5, 0.5) in the reciprocal axes of the cell that is given, where a distortion would double the primitive cell, the phonons are merely interpolated, so an instability there could be missed."]}, "run_times": {"this_property": ["r²SCAN single point, 2 runs (6 atoms): 6 s (128 k-points) and 17 s (1,024 k-points) on 4 vCPUs (Intel Xeon).", "r²SCAN relaxation (6 atoms, 432 k-points, 5 steps): 10 s on 4 vCPUs (Intel Xeon).", "r²SCAN relaxation (6 atoms, 1,024 k-points, 5 steps): 13 s on 16 vCPUs (Intel Xeon).", "r²SCAN DFPT electron–phonon coupling with its ground state, Boltzmann resistivity and Eliashberg equations (6 atoms, 432 k-points, 16-point q-mesh, 8,192-point fine k- and q-mesh): 17 min on 60 vCPUs (Intel Xeon).", "Together these used 17 vCPU-hours."]}}